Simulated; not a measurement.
{"formula": "Ca2MnAsO6", "space_group": "P2_1/m", "property": "band gap", "method": {"name": "HSE06, without phonons or spin–orbit coupling", "program": "dft", "known_error": "In our tests on 44 magnetic insulators of 3d metals, HSE06 missed the measured gap, mostly an edge of absorption, by 0.7 eV on average, and was usually too wide."}, "notes": ["Whether the gap is direct is judged in the zone of the magnetic cell, which is twice as large as the crystal's primitive cell and folds its bands.", "Excitations within a partly filled d shell can absorb light far below this gap.", "The remaining notes are on the crystal's structure and ground state.", "r²SCAN+U can choose the wrong magnetic order, or give one to a crystal that really has none."], "values": {"band_gap_eV": 2.84, "gap_type": "direct", "least_direct_gap_eV": 2.84, "sizes_of_the_largest_moments_within_atomic_spheres_μB": {"Mn": 3.25}}, "structure": {"cell": {"a": 5.401, "b": 7.392, "c": 5.418, "beta": 93.32}, "sites": [["Ca", "2e", 0.0154, 0.25, 0.5419], ["Ca", "2e", 0.503, 0.25, 0.0399], ["Mn", "2a", 0, 0, 0], ["As", "2d", 0.5, 0, 0.5], ["O", "2e", 0.5876, 0.25, 0.4774], ["O", "2e", 0.9335, 0.25, 0.9768], ["O", "4f", 0.2192, 0.0421, 0.2968], ["O", "4f", 0.3196, 0.0395, 0.7619]], "relaxed_in": "r²SCAN+U (U = 1.7 eV on Mn)", "starting_structure": "a calculated one from the Open Quantum Materials Database"}, "ground_state": {"method": "r²SCAN+U", "program": "dft", "energy_above_hull_meV_per_atom": 95, "band_gap_eV": 1.57, "magnetic_order": "antiferromagnetic"}, "run_times": {"this_property": ["HSE06 single point with band energies (40 atoms, 3×3×3 k-mesh, bands at 7 k-points, spin-polarised): 67 s on 32 vCPUs (AMD EPYC)."]}}